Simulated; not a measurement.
{"subject": "Segregation of S to the coincidence interface of Rh(111) with TiN(001)", "series": ["Guests at the coincidence interface of Rh(111) with TiN(001), in which the guest changes", "S at the interfaces of Rh (fcc), in which the other material or the faces that meet changes"], "method": "Plane-wave PAW r²SCAN, at a cutoff of 510 eV, with no spin–orbit coupling, zero-point energy or entropy. The periodic cell has 184 sites and one guest for every 1.00 nm² of the interface, 9.7 Å from its images. Its size is fixed, and its second interface, whose atoms are held, is 13.3 Å away across the Rh. The learned potential PET-MAD proposed forms at the interface from 112 starts. r²SCAN relaxed 12 of those forms, mostly the likeliest to be lowest. The perfect crystal, in a cell of 108 sites, was searched likewise. The starts had the guest both on sites and in holes, and an atom that it replaces goes to the perfect crystal. A guest beside a vacancy wasn't tried, and a large one may lie lower there. Nor was it tried on the sites of the TiN or inside that, where it may lie lower. Relaxations ran to 0.015 eV/Å, looser than the program's default, on 4 k-points with a Gaussian smearing of 0.25 eV. Each energy is a single point on 25 k-points, at a smearing of 0.15 eV, with a search for lower electronic states, extrapolated to no smearing. In those the program solves a few k-points and interpolates to the rest, which isn't its default, and the search's trials take a coarser mesh. The other cells' meshes are about as dense. The other methods are such single points on r²SCAN's lowest structures, scaled to their own volume of Rh: PBEsol (480 eV, lengths × 0.9943) and RPBE (480 eV, lengths × 1.0142). Neighbours are an element's atoms up to 1.25 times as far as its nearest. A segregation energy is a form's energy less that of the guest's lowest form in the perfect crystal, so a negative one means that the interface binds it. Whether the guest would dissolve or precipitate isn't tested.", "known_errors": "In our tests on 6 cases at interfaces, twice the area moved the lowest segregation energy by 0.04 eV on average (8% of the mean size, and at most 0.11 eV), and the change in the work of separation by 0.07 eV on average (8% of the mean size, and at most 0.18 eV). Harder searches on other potentials found a form over 0.05 eV lower, in the bulk or at the interface, in none of 20 random cases, and on the faces in 4 of 20. None of those tests had a compound wire or SiO2. ", "lab_check": "Too few measurements could be compared to pass or fail our segregation energies at interfaces. Against the only one, a loosely measured enthalpy at Al's interface with Al₂O₃, r²SCAN bound the guest too weakly, by 57% of the measured size.", "clean_interface": {"method": "r²SCAN", "surface_cells_of_wire_and_partner": [16, 11], "angle_between_their_shortest_lattice_vectors_deg": 4.3, "wire_strain_percent": 0, "partner_principal_strains_percent": [2.4, -0.8], "wire_thickness_A": 13.3, "partner_thickness_A": 8.7, "wire_atoms_in_a_full_layer": 16, "wire_atoms_added_at_the_interface": 0, "wires_outer_layers": [{"atoms": 16, "spacing_from_the_partners_first_layer_A": 2.33}], "pairs_across_the_interface": {"Rh-N": {"shortest_A": 2.12, "within_2.56_A": {"pairs_per_nm2": 5.0, "mean_A": 2.19}}, "Rh-Ti": {"shortest_A": 2.45, "within_3.62_A": {"pairs_per_nm2": 45.0, "mean_A": 2.95}}}, "work_of_separation_J_m2": 2.17, "work_of_parting_one_layer_within_the_wire_J_m2": 3.82, "found_by": "learned potentials' searches over translations and the number of the wire's atoms, with the lowest forms relaxed in r²SCAN. The orientation and termination were chosen, and the interface was kept sharp."}, "in_the_perfect_crystal": [{"form": "in place of Rh", "r²SCAN": {"site_without_the_guest": {"neighbours": "12 Rh at a mean 2.69 Å", "Voronoi_volume_A3": 13.7}, "guest_off_that_site_A": 0.58, "guest_to_neighbours_A": {"Rh": [2.33, 2.33, 2.34, 2.34, 2.76, 2.76, 2.77, 2.77]}, "guest_Voronoi_volume_A3": 13.6, "largest_move_of_the_host_A": 0.03, "guest_Bader_charge_e": -0.33}}, {"form": "interstitial", "r²SCAN": {"nearest_site_of_the_clean_cell_A": 1.9, "guest_to_neighbours_A": {"Rh": [2.13, 2.13, 2.13, 2.13, 2.13, 2.13]}, "guest_Voronoi_volume_A3": 9.7, "largest_move_of_the_host_A": 0.23, "guest_Bader_charge_e": -0.2, "above_the_lowest_eV": 0.86}}], "at_the_interface": [{"form": "in place of Rh, 1.3 Å from the plane", "such_places_per_nm2": 1.0, "r²SCAN": {"site_without_the_guest": {"neighbours": "1 Ti at a mean 2.45 Å, 9 Rh at a mean 2.67 Å and 4 N at a mean 3.36 Å", "Voronoi_volume_A3": 14.0}, "guest_off_that_site_A": 0.37, "guest_to_neighbours_A": {"Rh": [2.36, 2.37, 2.43, 2.44, 2.64, 2.68, 2.8], "Ti": [2.88], "N": [3.12, 3.54, 3.55]}, "guest_Voronoi_volume_A3": 14.0, "largest_move_of_the_host_A": 0.22, "guest_Bader_charge_e": -0.53, "segregation_energy_eV": -1.19}}, {"form": "in place of Rh, 1.2 Å from the plane", "such_places_per_nm2": 1.0, "r²SCAN": {"site_without_the_guest": {"neighbours": "2 Ti at a mean 2.81 Å, 9 Rh at a mean 2.69 Å and 2 N at a mean 3.00 Å", "Voronoi_volume_A3": 14.0}, "guest_off_that_site_A": 0.42, "guest_to_neighbours_A": {"Rh": [2.31, 2.43, 2.44, 2.47, 2.48, 2.75, 2.85], "Ti": [2.92, 3.49], "N": [3.04, 3.54, 3.73]}, "guest_Voronoi_volume_A3": 13.9, "largest_move_of_the_host_A": 0.13, "guest_Bader_charge_e": -0.49, "segregation_energy_eV": -1.18}}, {"form": "in place of Rh, 1.3 Å from the plane", "such_places_per_nm2": 1.0, "r²SCAN": {"site_without_the_guest": {"neighbours": "1 Ti at a mean 2.48 Å, 9 Rh at a mean 2.66 Å and 3 N at a mean 3.27 Å", "Voronoi_volume_A3": 13.8}, "guest_off_that_site_A": 0.44, "guest_to_neighbours_A": {"Rh": [2.34, 2.38, 2.47, 2.48, 2.62, 2.66, 2.77, 2.92], "Ti": [2.79]}, "guest_Voronoi_volume_A3": 13.9, "largest_move_of_the_host_A": 0.21, "guest_Bader_charge_e": -0.56, "segregation_energy_eV": -1.09}}, {"form": "in place of Rh, 1.2 Å from the plane", "such_places_per_nm2": 1.0, "r²SCAN": {"site_without_the_guest": {"neighbours": "2 Ti at a mean 2.77 Å, 9 Rh at a mean 2.69 Å and 2 N at a mean 2.96 Å", "Voronoi_volume_A3": 13.9}, "guest_off_that_site_A": 0.39, "guest_to_neighbours_A": {"Rh": [2.33, 2.39, 2.4, 2.47, 2.58, 2.6, 2.8], "Ti": [2.98, 3.28], "N": [3.11, 3.31]}, "guest_Voronoi_volume_A3": 13.7, "largest_move_of_the_host_A": 0.14, "guest_Bader_charge_e": -0.47, "segregation_energy_eV": -1.08}}, {"form": "in place of Rh, 1.2 Å from the plane", "such_places_per_nm2": 1.0, "r²SCAN": {"site_without_the_guest": {"neighbours": "2 Ti at a mean 2.76 Å, 9 Rh at a mean 2.68 Å and 4 N at a mean 3.40 Å", "Voronoi_volume_A3": 13.9}, "guest_off_that_site_A": 0.48, "guest_to_neighbours_A": {"Rh": [2.31, 2.37, 2.42, 2.45, 2.64, 2.77], "Ti": [2.73], "N": [3.08, 3.35, 3.62]}, "guest_Voronoi_volume_A3": 13.9, "largest_move_of_the_host_A": 0.16, "guest_Bader_charge_e": -0.52, "segregation_energy_eV": -1.06}}, {"form": "in place of Rh, 1.2 Å from the plane", "such_places_per_nm2": 1.0, "r²SCAN": {"site_without_the_guest": {"neighbours": "1 Ti at a mean 2.48 Å, 9 Rh at a mean 2.68 Å and 3 N at a mean 3.22 Å", "Voronoi_volume_A3": 14.0}, "guest_off_that_site_A": 0.35, "guest_to_neighbours_A": {"Rh": [2.38, 2.42, 2.47, 2.51, 2.52, 2.67, 2.88, 2.92, 2.97], "Ti": [2.8, 3.46], "N": [3.17, 3.33, 3.79, 3.95]}, "guest_Voronoi_volume_A3": 13.9, "largest_move_of_the_host_A": 0.18, "guest_Bader_charge_e": -0.55, "segregation_energy_eV": -1.05}}, {"form": "in place of Rh, 2.7 Å from the plane (the roomiest site)", "such_places_per_nm2": 1.0, "r²SCAN": {"site_without_the_guest": {"neighbours": "12 Rh at a mean 2.73 Å", "Voronoi_volume_A3": 14.4}, "guest_off_that_site_A": 0.73, "guest_to_neighbours_A": {"Rh": [2.24, 2.33, 2.38, 2.39, 2.67, 2.7]}, "guest_Voronoi_volume_A3": 14.3, "largest_move_of_the_host_A": 0.11, "guest_Bader_charge_e": -0.36, "segregation_energy_eV": -0.56}}, {"form": "in place of Rh, 3.4 Å from the plane (the tightest site)", "such_places_per_nm2": 1.0, "r²SCAN": {"site_without_the_guest": {"neighbours": "12 Rh at a mean 2.68 Å", "Voronoi_volume_A3": 13.6}, "guest_off_that_site_A": 0.58, "guest_to_neighbours_A": {"Rh": [2.27, 2.33, 2.35, 2.41, 2.69, 2.78, 2.79]}, "guest_Voronoi_volume_A3": 13.5, "largest_move_of_the_host_A": 0.12, "guest_Bader_charge_e": -0.34, "segregation_energy_eV": -0.28}}], "lowest_form": {"segregation_energy_eV": {"r²SCAN": -1.19, "PBEsol": -1.37, "RPBE": -1.13}, "agreement": "The methods agree on the sign. In r²SCAN, PBEsol and RPBE the interface binds the guest. They span 0.24 eV, or 18% of the largest."}, "cohesion": {"method": "The cell is parted between its two materials by 13 Å of vacuum, with a dipole correction, and relaxed. The change in the work of separation is the guest's energy on the faces less that in its lowest form at the interface (Rice and Wang's measure), so a positive one strengthens it and a negative one embrittles it. This is ideal brittle parting, with no plasticity, and it matters only as far as the guest gathers there. r²SCAN relaxed 4 of the potential's forms on the faces. The two materials stay joined at the cell's second interface.", "lab_check": "This sort missed its lab check, of the sign of a guest's effect on adhesion. With the guest in the lowest form that counted on either face, r²SCAN (in some cases r²SCAN+rVV10) had the right sign in 12 of 13 cases where it lowers a measured adhesion, and in 6 of 11 where it raises one (3 of 11 before we found values on oxides' faces unsound, and stopped counting them). With the guest kept on the wire's face those were 9 of 13 and 9 of 11. Most of the measurements are loose, and a bare face can be far more reactive than a real one.", "doubts": ["Some of these results are doubtful; see the notes after them."], "with_the_guest_on_the_face_of_the_wire": {"form": "added, 1.7 Å beyond the outermost plane of the face of Rh", "r²SCAN": {"guest_to_neighbours_A": {"Rh": [2.24, 2.24, 2.25]}, "largest_move_of_the_host_A": 0.11, "guest_Bader_charge_e": -0.29, "change_in_work_function_eV": 0.05, "segregation_energy_eV": -3.52}, "change_in_work_of_separation_eV_per_guest": {"r²SCAN": -2.33, "PBEsol": -2.09, "RPBE": -2.2}, "at_this_coverage": {"r²SCAN": {"J_m2": -0.37, "percent_of_the_clean_work": -17.2}}, "agreement": "The methods agree on the sign. In r²SCAN, PBEsol and RPBE it lowers the work of separation of the interface. They span 0.24 eV, or 10% of the largest."}, "with_the_guest_on_the_face_of_the_other_material": {"form": "added, 2.5 Å beyond the outermost plane of the face of TiN", "r²SCAN": {"guest_to_neighbours_A": {"Ti": [2.13]}, "largest_move_of_the_host_A": 0.59, "guest_Bader_charge_e": -0.9, "change_in_work_function_eV": 1.41, "segregation_energy_eV": -1.9}, "change_in_work_of_separation_eV_per_guest": {"r²SCAN": -0.71, "PBEsol": 0.13, "RPBE": -0.66}, "at_this_coverage": {"r²SCAN": {"J_m2": -0.11, "percent_of_the_clean_work": -5.2}}, "agreement": "The methods disagree on the sign. In r²SCAN and RPBE it lowers the work of this parting, which isn't the easiest. In PBEsol it raises the work of this parting, which isn't the easiest. They span 0.84 eV, or 118% of the largest."}, "notes_on_the_results": {"doubts": ["In r²SCAN, on the faces, the cell without the guest is magnetic, which may be an artefact."]}}, "structure": {"about": "The lowest form at the interface, relaxed in r²SCAN, in Å, from the guest outwards. The interface is normal to z.", "cell": [[-2.687, 9.309, 0.0], [-10.749, 0.0, 0.0], [0.408, 1.382, 21.998]], "atoms": "S 0.00 0.00 0.00; Rh -1.39 0.43 -1.85; Rh 1.34 0.44 -1.90; Rh -1.33 2.01 0.30; Rh 1.33 2.02 0.30; Rh -0.04 -1.89 -1.85; Rh 2.61 -0.40 0.46; Rh -2.70 -0.38 0.64; Ti -0.10 -0.83 2.75; Rh 1.34 -2.74 0.23; Rh -1.26 -2.74 0.58; N 0.23 1.28 2.84; Rh -0.02 2.80 -1.95; N -2.22 -0.38 2.73; N 1.93 -1.20 2.72; Ti 2.32 0.96 2.68; Ti -1.85 1.73 2.68; Rh -2.70 -1.90 -1.66; Rh 2.68 -1.90 -1.89; N -0.54 -2.92 2.70; Rh -0.03 1.23 -4.08; Ti 0.60 3.38 2.54; Rh -2.72 2.76 -1.85; Rh 2.68 2.78 -1.89; Rh -0.04 4.31 0.26; Rh -1.37 -1.10 -4.03; Rh 3.92 1.97 0.33; Rh -4.03 0.46 -1.71; Rh 1.32 -1.10 -4.06; Rh 4.00 0.44 -1.84; Ti -2.62 -2.47 2.72; Rh -4.09 1.98 0.65; Ti 1.61 -3.45 2.57; Rh -1.36 -4.21 -1.76; Rh 3.96 -2.70 0.36; Rh 1.31 -4.20 -1.95; N -0.14 -0.82 4.78; N 2.66 3.01 2.90; Rh -4.15 -2.64 0.61; N -1.48 3.82 2.86; Rh -2.71 1.23 -4.02; Rh 2.69 1.24 -4.04; Rh 2.59 4.29 0.33; Ti 0.23 1.32 4.85; Ti 3.99 -1.57 2.66; Rh -2.66 4.28 0.32; Ti -4.34 0.05 2.67; N 4.37 0.48 2.89; N -3.93 2.15 2.77; Rh 5.25 -0.36 0.38; Rh -0.04 -3.42 -4.07; Ti -2.25 -0.39 4.85; Ti 1.94 -1.26 4.84; N 2.29 0.88 4.86; N -1.86 1.72 4.83; Rh 1.34 3.56 -4.06; Rh -1.38 3.55 -4.08; Ti -0.51 -2.94 4.82; Rh -4.02 -1.09 -3.94; Rh 4.03 -1.09 -4.02; N -4.66 -2.10 2.74; Rh -2.69 -3.41 -3.95; Rh 5.36 -1.88 -1.80; Rh 2.68 -3.43 -4.07; N 0.58 3.41 4.87; N 3.64 -3.79 2.85; Ti 4.72 2.56 2.67; N -2.60 -2.51 4.82; Rh -4.03 -4.18 -1.73; N 1.56 -3.35 4.81; Rh 4.02 -4.22 -1.91; Ti -3.58 4.27 2.66; Rh -0.02 -0.31 -6.27; Rh -5.37 2.79 -1.71; Ti 2.65 3.02 4.88; Ti -1.49 3.84 4.85; N -4.31 0.03 4.84; N 4.00 -1.66 4.84; Ti 4.37 0.46 4.90; Ti -3.95 2.15 4.88; Rh 1.32 2.02 -6.22; Rh 4.05 3.58 -3.97; Rh -4.04 3.56 -4.00; Rh -1.36 2.02 -6.30; Rh 2.68 -0.31 -6.20; Rh -5.37 1.24 -3.96; Rh -2.69 -0.31 -6.26; Rh 1.32 -2.63 -6.25; Rh -1.35 -2.64 -6.26; Ti -0.15 -0.84 6.89; Rh -5.46 4.33 0.66; N 0.21 1.29 6.99; Ti 3.63 -3.78 4.85; N 4.73 2.57 4.85; N -2.24 -0.39 6.97; N 1.92 -1.26 6.98; N -3.58 4.26 4.82; Ti -1.87 1.74 6.94; Ti 2.29 0.86 6.99; Rh 5.39 -3.40 -3.99; Ti 5.67 -4.19 2.66; N -0.52 -2.94 6.96; Rh 4.07 2.03 -6.16; Rh -4.01 2.02 -6.25; Rh -4.00 -2.62 -6.16; Ti 0.58 3.39 7.00; Ti -2.60 -2.50 6.94; N -5.65 4.66 2.76; Rh 4.04 -2.63 -6.19; Ti 1.56 -3.39 6.96; Rh -0.01 -4.96 -6.29; Ti 6.06 -2.10 4.87; N 2.65 2.98 7.04; N -1.50 3.83 6.99; Rh -5.34 -0.30 -6.15; Ti -4.31 0.02 6.97; Ti 3.99 -1.67 6.98; N 4.36 0.44 7.04; N -3.95 2.15 6.99; Rh -2.66 -4.95 -6.19; Rh 2.66 -4.96 -6.24; Rh 1.33 0.49 -8.42; N 5.71 -4.20 4.84; Rh -1.33 0.49 -8.48; Rh 0.01 -1.83 -8.45; N 3.63 -3.79 7.01; Ti -5.65 4.67 4.86; Ti 4.73 2.56 7.00; Ti -3.58 4.29 6.95; Rh 0.00 2.84 -8.48; N -0.17 -0.84 8.94; Rh 2.69 -1.85 -8.39; Rh -2.70 -1.87 -8.49; Rh 2.71 2.81 -8.29; Ti 0.19 1.21 9.09; Rh 4.06 0.48 -8.28; Ti -2.20 -0.38 9.10; Rh -2.68 2.79 -8.53; Ti 1.86 -1.29 9.10; N -1.88 1.75 9.05; Rh -4.04 0.47 -8.48; N 2.26 0.82 9.10; N 6.07 -2.09 7.01; Rh 1.36 -4.15 -8.47; Ti -0.54 -2.88 9.10; Rh 5.39 -4.96 -6.17; Rh -1.35 -4.20 -8.50; N 0.57 3.34 9.08; N -2.59 -2.49 9.07; N 1.55 -3.42 9.06; Ti 5.71 -4.21 7.00; Ti -1.52 3.82 9.08; Ti 2.62 3.03 9.19; N -4.29 0.03 9.10; Rh 5.41 -1.83 -8.29; N 3.96 -1.70 9.12; Rh -4.00 -4.16 -8.32; Ti -3.91 2.11 9.10; N -5.65 4.69 6.99; Ti 4.34 0.45 9.18; Rh 4.04 -4.18 -8.34; Rh -5.36 2.81 -8.39; Ti 3.60 -3.76 9.13; N 4.75 2.57 9.09; N -3.58 4.30 9.05; Rh -1.27 -1.05 -10.62; N 3.01 5.09 9.03; Rh 2.74 1.29 -10.44; Rh 0.05 1.37 -10.83; Rh 1.41 -0.99 -10.80; Rh 0.08 -3.33 -10.62; Rh -2.64 1.18 -10.78; Ti 6.11 -2.11 9.18; Rh 4.08 -1.04 -10.42; Rh 1.44 3.62 -10.56; Rh -1.29 3.72 -10.81; Rh -4.06 -1.08 -10.78; Rh 2.81 -3.33 -10.74; Rh -2.64 -3.42 -10.81; Ti -5.62 4.65 9.15; Rh -5.44 1.28 -10.67; Rh -3.99 3.51 -10.83; Rh 5.42 -3.38 -10.44; Rh -6.71 3.61 -10.48"}, "run_times": ["relaxations with the learned potential PET-MAD, which propose the guest's sites, 3 runs (108 to 184 atoms): 82 to 516 s each on 16 vCPUs (AMD EPYC).", "r²SCAN relaxation, 4 runs (108 to 109 atoms): 135 to 411 s each on 8 vCPUs (AMD EPYC, Intel Xeon).", "r²SCAN single point, with a search for lower electronic states, in the DFT code, 16 runs (108 to 185 atoms): 35 to 170 s each on one H200.", "PBEsol stresses of the perfect crystal, for its lattice, in the DFT code (1 atoms): 6 s on 16 vCPUs (AMD EPYC).", "PBEsol single point, with a search for lower electronic states, in the DFT code, 7 runs (108 to 185 atoms): 29 to 46 s each on one H200.", "PBEsol single point, with a search for lower electronic states, in the DFT code (108 atoms): 25 s on one H100.", "RPBE stresses of the perfect crystal, for its lattice, in the DFT code (1 atoms): 5 s on 16 vCPUs (AMD EPYC).", "RPBE single point, with a search for lower electronic states, in the DFT code, 8 runs (108 to 185 atoms): 24 to 53 s each on one H200.", "r²SCAN relaxation, 13 runs (184 to 185 atoms): 221 to 1,078 s each on 16 vCPUs (AMD EPYC, Intel Xeon).", "r²SCAN relaxation, 8 runs (184 to 185 atoms): 14 to 26 s each on one H200.", "r²SCAN single point, with a search for lower electronic states, in the DFT code (184 atoms): 2,589 s on 16 vCPUs (AMD EPYC)."]}